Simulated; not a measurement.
{"formula": "Nb4AuC2", "space_group": "Cmcm", "property": "electric field gradients and quadrupole couplings", "method": {"name": "r²SCAN", "program": "dft", "known_error": "These runs use's own PAW data, which differ from the ground state's."}, "notes": ["The gradients are for atoms at rest. Vzz is the tensor's principal value of largest size. A coupling is the size of eQVzz/h, for the isotope's tabulated quadrupole moment Q (Stone, IAEA, INDC(NDS)-0833, 2021). A site's number counts its element's sites in the structure's order.", "Spin–orbit coupling is left out, which can move the gradients at and beside Au. In our tests it moved some heavy elements' by next to nothing, and Bi's in Bi₂Se₃ by over half."], "caution": "Some of these results are doubtful; see the notes after them.", "values": {"sites": {"Nb1": {"Vzz_1e21_V_per_m2": 12.3, "asymmetry": 0.31, "isotope": "93Nb", "quadrupole_coupling_size_MHz": 95.1, "highest_NQR_line_MHz": 15.7}, "Nb2": {"Vzz_1e21_V_per_m2": 7.68, "asymmetry": 0.97, "isotope": "93Nb", "quadrupole_coupling_size_MHz": 59.4, "highest_NQR_line_MHz": 9.11}, "Nb3": {"Vzz_1e21_V_per_m2": 5.07, "asymmetry": 0.86, "isotope": "93Nb", "quadrupole_coupling_size_MHz": 39.2, "highest_NQR_line_MHz": 6.13}, "Au": {"Vzz_1e21_V_per_m2": 14.8, "asymmetry": 0.33, "Vzz_axis": "along a", "isotope": "197Au", "quadrupole_coupling_size_MHz": 196, "highest_NQR_line_MHz": 99.7}, "C": {"Vzz_1e21_V_per_m2": -0.16, "asymmetry": 0.97}}}, "structure": {"cell": {"a": 3.29, "b": 10.858, "c": 11.361}, "sites": [["Nb", "4a", 0, 0, 0], ["Nb", "4c", 0, 0.4118, 0.25], ["Nb", "8f", 0, 0.2544, 0.6018], ["Au", "4c", 0, 0.1103, 0.25], ["C", "8f", 0, 0.3681, 0.0601]], "relaxed_in": "r²SCAN", "starting_structure": "a calculated one from the Alexandria database"}, "ground_state": {"method": "r²SCAN", "program": "dft", "energy_above_hull_meV_per_atom": 31, "magnetic_order": "none"}, "notes_on_the_results": {"notes": ["By Löwdin's projections in the DFT code, Au's d orbitals hold 9.46 electrons, and dxy + dx²−y² − (dxz + dyz)/2 − dz² is −0.02, with z along the axis of Vzz. These counts move charge from anions to cations, so they compare only between sites with like neighbours, and to about 0.03 electron. A positive imbalance makes Vzz more positive, but uneven p orbitals, which aren't counted, often outweigh it.", "The gradient at Au is less sure than the known error says. Those of linear gold(I) were 11 to 38% too small, and those of square-planar gold(III) up to 1.9 mm/s off, most of all where the measured one is near zero.", "At Nb1, Nb2, Nb3 and C, a coarser mesh of k-points may change the gradient by up to a quarter, or by 0.04 × 10²¹ V/m² where it is small.", "Where the asymmetry is near 1, Vzz's sign and axis say little."]}, "run_times": {"this_property": ["r²SCAN single point with electric field gradients (14 atoms, 960 k-points): 2.8 min on 4 vCPUs (Intel Xeon).", "r²SCAN single point with electric field gradients on a coarser k-mesh as a check (14 atoms, 450 k-points): 34 s on 4 vCPUs (Intel Xeon).", "r²SCAN single point (14 atoms, 450 k-points): 15 s on 16 vCPUs (AMD EPYC).", "Together these used 17 vCPU-minutes."]}}